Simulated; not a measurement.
{"property": "core-level binding energies and their shifts (XPS)", "surface": "hydroxylated monoclinic ZrO₂(-111), with 4.5 bridging OH per nm²", "species": "What this step leaves on the surface.", "step": "First ligand exchange, on hydroxylated monoclinic ZrO₂(-111), with 4.5 bridging OH per nm²: AlMe₂Cl monomer binds at O–H and loses Me as CH₄", "equation": "O–H* + AlMe₂Cl → O–AlMeCl* + CH₄", "notation": "A star marks what is bound to the surface. Me is methyl. AlMe₂Cl arrives as a monomer. Such compounds can form dimers or chains, and the energies leave out what it takes to part those.", "molecules": ["AlMe₂Cl, chlorodimethylaluminium (DMAC)", "CH₄, methane"], "structure_from": "r²SCAN+rVV10 in our DFT code relaxed it, after a search with a learned potential. In that functional the step's energy is -3.53 eV, where a negative one is downhill. That doesn't show that the step occurs, and the product may have lower forms.", "series": ["Core levels after a step on several surfaces: AlMe₂Cl monomer binds at X–H and loses Me as CH₄, changing the surface", "Core levels after a step on hydroxylated monoclinic ZrO₂(-111), with 4.5 bridging OH per nm²: a precursor of Al binds at O–H and loses Me as CH₄, changing the rest of the precursor", "Core levels after a step on hydroxylated monoclinic ZrO₂(-111), with 4.5 bridging OH per nm²: AlMe₂Cl monomer loses one Me after another, the first as it arrives from the gas, changing the number of ligands already lost"], "slab": "The slab was cut from the bulk crystal, with 3 trilayers, of which the lowest is held. Water was split on it, at places that were sought with the learned potential PET-MAD and ranked in r²SCAN+rVV10. Its back has the same ending, which is held too. Here its cell has 78 O, 36 Zr, 14 H, Al, C and Cl in all, on 1.33 nm², which makes 0.75 of the added species per nm². Every OH bridges two Zr, whereas half of those on the like face of HfO₂ are terminal, so the two differ in their sites as well as their cation.", "definition": "A binding energy is the energy that takes one electron out of that atom's core shell, with the other electrons relaxed and the nuclei held, as in the main line of an X-ray photoelectron spectrum (XPS). It counts from the clean face's vacuum level, with the substrate's own lines held where they are on the clean face, as spectra are aligned in practice. A measured spectrum counts from the sample's Fermi level, and so lies several eV lower, so it's the distances between the lines here, the substrate's included, that compare with one. A shift is this line less the other, so that a positive one is a higher binding energy. Its initial-state part is the change in the depth of the shell's Kohn–Sham level without a hole, and its final-state part is the rest, which is negative where the hole is better screened. Satellites, multiplets and vibrations are left out.", "method": "Plane-wave PAW DFT in VASP 6.6.1, in r²SCAN, HSE06 and PBEsol, all on that one structure, with a cutoff of 450 eV, real-space projectors, Gaussian smearing of 0.05 eV, the Γ point, and the Coulomb kernel cut off across the vacuum. The PAW files are O, Zr_sv, H, Al_GW, C and Cl_GW. Each energy is the difference of two self-consistent total energies, with and without the hole (ΔSCF). The hole is spherical and has no spin, and the rest of the core is frozen. The runs have no spin. The electron leaves the slab. Our own classical correction turns the thin slab, with a hole in every cell, into a thick solid with one hole. It treats the hole as a charge in a layered dielectric (after Komsa and Pasquarello, Phys. Rev. Lett. 110, 095505, 2013), whose permittivity is the slab's own answer to a field in r²SCAN. With a hole the bands' fillings are held, with few or no empty bands, so VASP's warnings of too few bands and of their order are expected. The energy is minimised until a step gains under 3 meV, or for at most 16 steps (twice, if those still gain over 30), in PBEsol from the ground state's orbitals, and then in each other functional from the last one's. That aims at the state which grows out of the ground state, though where the hole pulls an empty level down, electrons can drift into it. Charges are Bader's, from critic2, and count the hole's own. They're only a rough guide to a shift, since a hole makes its atom's basin swell, and the border between two atoms of one element moves easily. So a species' gain of Bader electrons overstates what the hole draws from the slab, most of all where its atom is bonded to the surface. A bond here is a distance within about 0.4 Å of the sum of two covalent radii. For H that is 0.3 Å, so a line's fragment may be named without an H that bridges to the surface.", "scale": "The calculation gives only differences, so each functional is made to match one measured line of each element, which no shift depends on: Al 2p3/2 at 72.7 eV from the Fermi level in aluminium (as given by Preobrajenski et al., 2021), with HSE06 made to match r²SCAN on AlCl3 gas instead; Cl 2p3/2 at 207.39 eV in HCl gas (as given by Beach, 1985); C 1s at 290.84 eV in CH4 gas (as given by Wang and Chong, 2025); Zr 3d5/2 at 178.8 eV from the Fermi level in zirconium (as given by the X-Ray Data Booklet), with HSE06 made to match r²SCAN on ZrCl4 gas instead; O 1s at 539.9 eV in H2O gas (as given by Ozaki et al., 2016). ", "known_errors": "Our lab check was on OH, water and small molecules on oxides, half of them on TiO₂. r²SCAN missed 14 measured shifts between two lines of one element in one sample by 0.30 eV on average, or 11% of their mean size (HSE06 by 0.31 eV and PBEsol by 0.29 eV), and by 1.1 at most, and had the right sign in 14 of the 14 of 0.2 eV or more. It missed 4 distances between lines of unlike elements by 0.34 eV on average, or 0.16% (HSE06 by 0.26 eV and PBEsol by 0.53 eV), and by 0.5 at most. That met our own marks. It had no case like this one, with such a species on this sort of substrate, so these values' errors may be larger. A transition metal's own line in a compound is less sure: r²SCAN missed 6 measured shifts of Ti, Cr, Fe and Co between gases by 0.45 eV on average, or 18% (HSE06 by 0.30 eV). The scale of Al and Zr is set in a metallic crystal, and carries over to other materials less well. On such scales r²SCAN's binding energies of gases were off from measurements by -0.1 to +0.1 eV for Sn, -1.2 to -0.3 eV for Ti, -1.1 to -0.3 eV for Cr, +0.3 to +0.4 eV for Fe and +0.2 to +0.9 eV for Co (at most 0.3%), and no other element was tested. A distance between such a line and another element's has that error too, and shifts between like compounds should be surer. On the molecules by which we chose the PAW files, r²SCAN's shifts differed on average from those of all-electron PySCF, whose whole core relaxes, by 0.15 eV for Al (6%; 6 molecules; 0.09 eV in the final-state part alone), 0.09 eV for Cl (3%; 7 molecules; 0.03 eV in the final-state part alone), 0.05 eV for C (1%; 10 molecules; 0.03 eV in the final-state part alone), 0.05 eV for Zr (2%; 4 molecules; 0.05 eV in the final-state part alone) and 0.03 eV for O (2%; 8 molecules; 0.05 eV in the final-state part alone). In tests on a few insulators and semiconductors, a line moved by 0.03 eV on average and 0.16 at most with the holes twice as far apart, at the same coverage (21 holes, in PBEsol); by 0.03 eV on average and 0.10 at most with a thicker slab (9 holes, in PBEsol); by 0.01 eV on average and 0.08 at most with a finer k-mesh (15 holes, in PBEsol); by 0.03 eV on average and 0.13 at most with a cutoff of 600 eV and exact projectors (9 holes, in r²SCAN). Between our thin slabs of one compound, the distance of the substrate's own lines from each other varies by up to about 0.4 eV (0.7 in SrTiO₃). No shift of a surface species from a free molecule was checked against measurements, and such a one also has the error of the face's vacuum level. The lines are for this coverage, and include the field of the species in the other cells. In three PBEsol tests outside metals, a quarter of the coverage moved a line by 0.14 to 0.37 eV, or 14 to 27% of the species' change to the vacuum level. A line also depends on its structure: bonds 0.02 Å shorter moved one molecule's Hf 4f by 0.22 eV.", "substrate": {"about": "Its own lines are of a hole on one atom near the clean slab's middle, which is only 5 Å under its outermost atoms, moved by their initial-state shifts to the mean of that element's atoms there.", "binding_energy_eV": {"Zr 3d5/2": {"r²SCAN": 186.1, "HSE06": 186.12, "PBEsol": 185.78}, "O 1s": {"r²SCAN": 534.66, "HSE06": 534.63, "PBEsol": 534.83}}, "standard_deviation_of_those_atoms'_levels_in_r²SCAN_eV": {"Zr": 0.05, "O": 0.22}, "electronic_permittivity_in_the_slab's_middle_in_r²SCAN": 4.9, "change_of_the_vacuum_level_from_the_clean_face's_in_r²SCAN_eV": 0.4}, "lines": [{"line": "Al 2p3/2", "atom": "Al1", "which_is": "Al in CH3AlCl, bonded to C and Cl, and to 2 O of the surface", "atoms_like_it_with_itself": 1, "bond_lengths_ang": {"C": [1.95], "Cl": [2.23], "surface O": [1.73, 1.81]}, "height_over_the_clean_face's_outermost_heavy_atom_ang": 0.8, "binding_energy_eV": {"r²SCAN": 78.04, "HSE06": 77.99, "PBEsol": 77.91}, "shifts": [{"from": "free AlMe2Cl's Al bonded to 2 C and Cl", "eV": {"r²SCAN": -2.41, "HSE06": -2.45, "PBEsol": -2.46}, "initial-state_part_in_r²SCAN_eV": -1.01, "final-state_part_in_r²SCAN_eV": -1.4}], "in_r²SCAN": {"bader_charge_without_and_with_the_hole_e": [2.38, 2.64], "species'_gain_of_bader_electrons_with_the_hole": 0.32, "correction_for_the_hole's_images_already_included_eV": 2.51}}, {"line": "Cl 2p3/2", "atom": "Cl2", "which_is": "Cl in CH3AlCl, bonded to Al, and to Zr of the surface", "atoms_like_it_with_itself": 1, "bond_lengths_ang": {"Al": [2.23], "surface Zr": [2.79]}, "height_over_the_clean_face's_outermost_heavy_atom_ang": 1.4, "binding_energy_eV": {"r²SCAN": 204.01, "HSE06": 204.01, "PBEsol": 204.01}, "shifts": [{"from": "free AlMe2Cl's Cl bonded to Al", "eV": {"r²SCAN": -1.34, "HSE06": -1.32, "PBEsol": -1.36}, "initial-state_part_in_r²SCAN_eV": 0.06, "final-state_part_in_r²SCAN_eV": -1.4}], "in_r²SCAN": {"bader_charge_without_and_with_the_hole_e": [-0.8, -0.01], "species'_gain_of_bader_electrons_with_the_hole": 0.18, "correction_for_the_hole's_images_already_included_eV": 2.61}}, {"line": "C 1s", "atom": "C3", "which_is": "C in CH3AlCl, bonded to 3 H and Al", "atoms_like_it_with_itself": 1, "bond_lengths_ang": {"H": [1.09, 1.09, 1.1], "Al": [1.95]}, "height_over_the_clean_face's_outermost_heavy_atom_ang": 1.7, "binding_energy_eV": {"r²SCAN": 288.2, "HSE06": 288.24, "PBEsol": 288.28}, "shifts": [{"from": "free AlMe2Cl's C bonded to 3 H and Al", "eV": {"r²SCAN": -1.7, "HSE06": -1.7, "PBEsol": -1.71}, "initial-state_part_in_r²SCAN_eV": -0.55, "final-state_part_in_r²SCAN_eV": -1.15}], "in_r²SCAN": {"bader_charge_without_and_with_the_hole_e": [-0.75, -1.39], "species'_gain_of_bader_electrons_with_the_hole": 0.13, "correction_for_the_hole's_images_already_included_eV": 2.71}}, {"line": "Zr 3d5/2", "atom": "Zr4", "which_is": "surface Zr bonded to 6 O, and to Cl of the species", "atoms_like_it_with_itself": 1, "bond_lengths_ang": {"O": [2.02, 2.1, 2.16, 2.2, 2.21, 2.27], "species Cl": [2.79]}, "height_over_the_clean_face's_outermost_heavy_atom_ang": -1.3, "binding_energy_eV": {"r²SCAN": 186.52, "HSE06": 186.56, "PBEsol": 186.16}, "shifts": [{"from": "the substrate's own line", "eV": {"r²SCAN": 0.41, "HSE06": 0.44, "PBEsol": 0.38}, "initial-state_part_in_r²SCAN_eV": 0.35, "final-state_part_in_r²SCAN_eV": 0.06}], "in_r²SCAN": {"bader_charge_without_and_with_the_hole_e": [2.65, 2.68], "correction_for_the_hole's_images_already_included_eV": 2.26}}, {"line": "O 1s", "atom": "O5", "which_is": "surface O bonded to 3 Zr, and to Al of the species", "atoms_like_it_with_itself": 1, "bond_lengths_ang": {"Zr": [2.19, 2.27, 2.43], "species Al": [1.81]}, "height_over_the_clean_face's_outermost_heavy_atom_ang": -0.9, "binding_energy_eV": {"r²SCAN": 534.92, "HSE06": 534.94, "PBEsol": 535.05}, "shifts": [{"from": "the substrate's own line", "eV": {"r²SCAN": 0.26, "HSE06": 0.3, "PBEsol": 0.22}, "initial-state_part_in_r²SCAN_eV": -0.06, "final-state_part_in_r²SCAN_eV": 0.32}], "in_r²SCAN": {"bader_charge_without_and_with_the_hole_e": [-1.49, -0.9], "correction_for_the_hole's_images_already_included_eV": 2.34}}, {"line": "O 1s", "atom": "O6", "which_is": "surface O bonded to Zr, and to Al of the species", "atoms_like_it_with_itself": 1, "bond_lengths_ang": {"Zr": [1.98], "species Al": [1.73]}, "hydrogen_bonds": ["accepted from O, 2.13 Å from the H"], "height_over_the_clean_face's_outermost_heavy_atom_ang": 0.3, "binding_energy_eV": {"r²SCAN": 534.09, "HSE06": 534.04, "PBEsol": 534.24}, "shifts": [{"from": "the substrate's own line", "eV": {"r²SCAN": -0.57, "HSE06": -0.59, "PBEsol": -0.59}, "initial-state_part_in_r²SCAN_eV": -0.99, "final-state_part_in_r²SCAN_eV": 0.42}], "in_r²SCAN": {"bader_charge_without_and_with_the_hole_e": [-1.43, -0.84], "correction_for_the_hole's_images_already_included_eV": 2.42}}], "agreement_of_the_functionals": {"shifts_whose_sign_they_agree_on": 6, "shifts_whose_sign_they_disagree_on": 0, "their_mean_span": "0.04 eV, or 4% of the shifts' mean size"}, "clean_face's_top_atoms'_binding_energies_in_r²SCAN_eV": ["O bonded to H and 2 Zr, 0.0 Å deep: 535.68", "O bonded to H and 2 Zr, 0.3 Å deep: 536.22", "Zr bonded to 7 O, 1.2 Å deep: 186.55", "O bonded to 3 Zr, 1.2 Å deep: 534.07", "Zr bonded to 6 O, 1.7 Å deep: 185.88", "O bonded to 4 Zr, 2.6 Å deep: 534.58", "Zr bonded to 7 O, 2.0 Å deep: 186.24", "O bonded to 3 Zr, 1.8 Å deep: 534.34", "O bonded to 3 Zr, 2.8 Å deep: 534.17"], "structure": {"about": "In Å, with z along the outward normal. The atoms with lines are numbered, and the rest of the species and the slab's nearest atoms follow.", "cell_ang": [[11.97, 0.0, 0.0], [-4.981, 11.115, 0.0], [0.0, 0.0, 23.0]], "atoms": ["Al1 0.00 0.00 0.00", "Cl2 0.72 2.01 0.63", "C3 0.75 -1.53 0.95", "Zr4 1.47 2.15 -2.06", "O5 0.59 0.08 -1.71", "O6 -1.67 0.11 -0.45", "H 0.12 -2.42 0.87", "H 0.88 -1.32 2.01", "H 1.75 -1.81 0.58", "Zr -1.70 0.51 -2.39", "O 2.45 1.33 -3.62", "O 2.87 3.72 -2.00", "H -2.70 -1.75 -0.65", "O 0.36 3.97 -1.74", "Zr 0.96 -1.94 -2.44", "O -0.38 2.08 -3.25", "O 3.16 1.09 -1.11", "O -1.14 -1.40 -3.14", "O -3.66 -0.06 -2.39", "H 3.62 1.53 -0.39", "O -0.33 -3.41 -1.72", "O 2.93 -1.31 -2.57", "H 4.53 -1.30 -0.39", "O -3.21 -2.46 -1.08", "O -2.74 2.37 -2.29", "O 2.15 -3.69 -2.05", "Zr 1.61 5.50 -2.43", "H -1.70 -4.99 -0.37", "Zr 4.22 0.28 -2.80", "O 4.98 -2.05 -0.80", "Zr -1.48 3.97 -2.74", "O 0.90 -2.29 -4.38"]}, "run_times": ["the ground state of a slab in VASP, in PBEsol and then r²SCAN and then HSE06, with its answer to a field (131 atoms): 4,547 s on 16 vCPUs (Intel Xeon).", "a core hole of a slab in VASP, in PBEsol and then r²SCAN and then HSE06, 6 runs (131 atoms): 1,689 to 2,585 s each on 16 vCPUs (AMD EPYC, Intel Xeon)."]}